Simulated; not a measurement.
{"compound": "Rh(C15H27Si)(C6H10)", "formula": "C21H37RhSi", "g_per_mol": 420.5, "ligands_with_charges_guessed_from_their_bond_lengths": {"C15H27Si": "Cc1c(C)c([Si](C)(C)C(C)(C)C)[c-](C)c1C, bound by 5 C", "C6H10": "C=C(C)C(=C)C, bound by 4 C"}, "crystal": "The start is a measured structure (at 173 K, Esqueda et al., 2010, doi:10.1021/om100412q; COD 4066349). As it's used here, it's in P-1 and is made of molecules, with 2 C21H37RhSi in a primitive cell.", "method": "Plane-wave PAW DFT in VASP 6.6.1, at 520 eV, without spin–orbit coupling. rev-vdW-DF2 relaxed the crystal, with its cell and in its starting symmetry unless a mode at Γ proved clearly unstable, and the free molecule. r²SCAN-D4, r²SCAN+rVV10 and, in all but the dearest crystals, PBE0-D4 are single points on those structures. The compound is taken to stay this crystal and to evaporate whole: melting, other crystal forms, the loss of a ligand and decomposition weren't calculated, so a value doesn't show that it can be sublimed. Each molecule is in a cube that keeps it over 9 Å from its images, with a dipole correction. The crystal's k-mesh is 2×2×2 for its energies, in a primitive cell of 8.8×9.6×12.8 Å, and repeats over at least 10.5 Å for its relaxation. PBE0's exact exchange is cut off at 7 Å in both phases. No larger or smaller molecule was tried in the vapour. Its vibrations weren't calculated, so it has no vapour pressure, and the crystal's stability is untested.", "known_errors": ["In a check against measurements, rev-vdW-DF2 met our marks for enthalpies and temperatures, but missed our mark for changes between like compounds. They're mostly halides, carbonyls, cyclopentadienyls and β-diketonates, with no amide or alkoxide. Some vibrations, single points and gases' shapes were redone after its first scores.", "On 69 measured crystals the enthalpy's mean error was 13% in rev-vdW-DF2, 13% in r²SCAN-D4, 19% in r²SCAN+rVV10 and 11% in PBE0-D4, with biases of +8%, +3%, +17% and +3%. Part of that is the measurements', as two of one compound differ by 13% on average, in the 39 that have several. In rev-vdW-DF2 the change between 92 like pairs was off by 14 kJ/mol (81% of its mean size), with the right sign in 40 of the 53 changes of 10 kJ/mol or more.", "On 29, the kelvins at which a measured pressure is reached were off by 8%, 12%, 8% and 12%, in that order of methods, and the pressures by a mean 1.0, 1.6, 1.0 and 1.7 powers of ten. For the 16 metal-organics, hypothetical packings included, log10 of the calculated pressure over the measured one averaged +1.2, +1.9, +0.1 and +2.4, and 9 M(acac)3's entropies of sublimation were 12 to 20% too high, which r²SCAN+rVV10's high enthalpies offset.", "Hypothetical packings were off by 24% in 25 enthalpies and 15% in 6 temperatures, in rev-vdW-DF2. The worst temperature, ZrBr4's, was off by -44%.", "A second DFT program, our DFT code, repeated 44 early crystals' static energies on the same structures. It differed by a mean 1.5% in r²SCAN+rVV10, but was always lower in rev-vdW-DF2: by 4 to 7% for compounds with carbon, and by up to 18% for halides.", "In small crystals, 680 eV (six tested) or finer grids (five) moved the static energies by 0.6% at most. Another 3 Å on the least vacuum and the mesh's least repeat (eleven) moved them by up to 0.3%, or 2% in SbI3. A larger cell for the vibrations moved six crystals' entropies by up to 1.6%, and their lowest optical modes by up to 7%, but in 39 whose first cell had forces of over 0.04 eV/Å it moved the entropy by up to 6%, and in 17 of those a low mode by 10 to 58%. ", "For a random 30 early molecules of over 35 atoms, a longer search of the gas's shapes, from another seed, gained at most 0.6 kJ/mol (0.3% of the static energy). "], "spin": {"net_unpaired_electrons": "0", "about": "No other spin of the crystal's own molecule was calculated."}, "sublimation": [{"change": "Rh(C15H27Si)(C6H10), crystal → Rh(C15H27Si)(C6H10), gas", "static_energy_kJ_per_mol": {"rev-vdW-DF2": 126.2, "r²SCAN-D4": 113.7, "r²SCAN+rVV10": 131.5, "PBE0-D4": 107.2, "range": "24.3 kJ/mol, 20% of their mean size"}, "enthalpy_at_298_K_kJ_per_mol_guessed_as_2RT_less": {"rev-vdW-DF2": 121.2, "r²SCAN-D4": 108.7, "r²SCAN+rVV10": 126.6, "PBE0-D4": 102.2, "range": "24.4 kJ/mol, 21% of their mean size"}}], "parts_of_the_first_static_energy_kJ_per_mol": {"parting_the_rigid_molecules_in_rev-vdW-DF2": 129.1, "their_relaxing_in_the_gas_in_rev-vdW-DF2": -3.0, "the_D4_term_of_r²SCAN-D4": 81.1, "the_D4_term_of_PBE0-D4": 126.6}, "in_rev-vdW-DF2": {"mean_bonds_Å": {"measured": {"Rh–C": 2.172}, "relaxed_crystal": {"Rh–C": 2.18}, "gas": {"Rh–C": 2.18}}, "crystal": {"density_g_per_cm3": 1.328, "short_contacts_between_molecules_Å": {"C···H": 2.64, "H···H": 2.17, "C···C": 3.63}, "space_group": "P-1", "hall_symbol": "-P 1", "cell_Å_and_degrees": [8.805, 9.61, 12.825, 80.153, 81.251, 83.058], "fractional_sites": "Rh 0.6169 0.6727 0.1928; Si 0.9005 0.3614 0.2116; C 0.8295 0.1358 0.3794; C 0.0351 0.2795 0.4039; C 0.0910 0.1091 0.2721; C 0.5238 0.0049 0.1742; C 0.2897 0.8197 0.1283; C 0.5819 0.7828 0.4322; C 0.3302 0.5948 0.3921; C 0.9090 0.6674 0.3254; C 0.4998 0.3551 0.2595; C 0.8348 0.2755 0.1068; C 0.0695 0.4600 0.1413; C 0.9677 0.2147 0.3217; C 0.7306 0.8349 0.0835; C 0.5259 0.6690 0.0479; C 0.5709 0.8819 0.1143; C 0.4604 0.7930 0.0941; C 0.6123 0.6614 0.3704; C 0.4993 0.5753 0.3531; C 0.7610 0.6074 0.3208; C 0.5779 0.4679 0.2925; C 0.7434 0.4825 0.2747; H 0.7780 0.0839 0.3246; H 0.7381 0.2080 0.4164; H 0.8664 0.0517 0.4437; H 0.0709 0.1952 0.4684; H 0.1379 0.3346 0.3683; H 0.9495 0.3559 0.4416; H 0.1320 0.0253 0.3353; H 0.1927 0.1611 0.2292; H 0.0457 0.0559 0.2152; H 0.6186 0.0216 0.2163; H 0.4982 0.1035 0.1188; H 0.4210 0.9888 0.2338; H 0.2372 0.9018 0.0693; H 0.2626 0.8563 0.2064; H 0.2334 0.7223 0.1328; H 0.4651 0.8373 0.4271; H 0.6649 0.8623 0.4033; H 0.5913 0.7459 0.5177; H 0.3039 0.5388 0.4746; H 0.2612 0.5539 0.3414; H 0.2892 0.7077 0.3926; H 0.8882 0.7797 0.3361; H 0.9906 0.6611 0.2523; H 0.9661 0.6099 0.3934; H 0.5166 0.2524 0.3123; H 0.5442 0.3378 0.1775; H 0.3746 0.3843 0.2628; H 0.7588 0.1913 0.1395; H 0.9367 0.2277 0.0592; H 0.7729 0.3554 0.0518; H 0.0272 0.5611 0.0953; H 0.1405 0.3972 0.0839; H 0.1456 0.4835 0.1954; H 0.8169 0.8869 0.1125; H 0.7693 0.8019 0.0053; H 0.4469 0.5891 0.0483; H 0.6175 0.6751 0.9796"}, "gas": {"Rh(C15H27Si)(C6H10)": {"search": "The learned potential OrbMol-v2 relaxed 32 shaken starts, with any groups turned, and no other isomer tried. DFT relaxed the shape that it has in the crystal's start, and the potential's lowest. They ended within 0.3 kJ/mol. One ring was then turned halfway to its next atom and it was relaxed again, which gained under 0.3 kJ/mol, if anything.", "ligand_atoms_at_bonding_distance": "Rh has 9 C", "dipole_D": 2.03, "structure_Å": "Rh 0.667 0.829 -0.494; Si -1.625 -0.665 1.826; C -3.318 -2.764 0.946; C -3.382 -2.252 3.401; C -1.407 -3.434 2.404; C 1.211 2.910 -2.887; C 3.570 2.084 -1.088; C 0.247 -0.818 -3.426; C 2.687 -1.673 -1.564; C -2.250 -0.225 -1.613; C 1.741 -1.623 1.432; C -0.651 -0.139 3.357; C -2.949 0.666 1.604; C -2.475 -2.354 2.164; C -0.207 2.764 -0.746; C 1.839 2.047 0.815; C 1.071 2.696 -1.405; C 2.180 2.308 -0.560; C 0.235 -0.869 -1.930; C 1.330 -1.253 -1.095; C -0.896 -0.589 -1.081; C 0.881 -1.211 0.275; C -0.529 -0.835 0.310; H -2.695 -2.871 0.042; H -4.115 -2.035 0.728; H -3.806 -3.740 1.130; H -3.873 -3.223 3.598; H -2.814 -1.981 4.306; H -4.180 -1.503 3.264; H -1.888 -4.412 2.593; H -0.773 -3.204 3.276; H -0.750 -3.552 1.526; H 1.953 2.243 -3.349; H 0.244 2.749 -3.388; H 1.521 3.949 -3.100; H 4.133 3.035 -1.107; H 3.581 1.673 -2.108; H 4.120 1.392 -0.432; H -0.078 -1.780 -3.861; H 1.254 -0.606 -3.814; H -0.428 -0.041 -3.813; H 2.947 -1.199 -2.523; H 2.738 -2.766 -1.713; H 3.470 -1.406 -0.839; H -2.170 0.296 -2.578; H -2.801 0.427 -0.927; H -2.861 -1.131 -1.779; H 1.624 -2.701 1.642; H 1.491 -1.075 2.347; H 2.805 -1.446 1.217; H -0.058 -0.947 3.810; H -1.357 0.219 4.124; H 0.028 0.694 3.114; H -2.507 1.581 1.180; H -3.366 0.922 2.592; H -3.789 0.359 0.964; H -1.087 2.845 -1.394; H -0.322 3.270 0.217; H 2.606 1.552 1.422; H 1.205 2.735 1.382"}}}, "run_times": ["r²SCAN single point on a molecule, to choose its spin, in VASP (60 atoms): 96 s on 16 vCPUs (AMD EPYC).", "rev-vdW-DF2 relaxation of a crystal and its cell in VASP (120 atoms): 1,340 s on 16 vCPUs (AMD EPYC).", "single points on a crystal, up to r²SCAN+rVV10, in VASP (120 atoms): 847 s on 16 vCPUs (AMD EPYC).", "single points on a crystal, up to PBE0, in VASP (120 atoms): 4,978 s on 16 vCPUs (AMD EPYC).", "rev-vdW-DF2 single point on a molecule in its crystal's shape, in VASP (60 atoms): 248 s on 16 vCPUs (AMD EPYC).", "a search of a molecule's shapes, with the learned potential OrbMol-v2 (60 atoms): 277 s on 8 vCPUs (AMD EPYC).", "rev-vdW-DF2 relaxation of a molecule in VASP, 3 runs (60 atoms): 1,563 to 2,213 s each on 16 vCPUs (AMD EPYC).", "single points on a molecule, up to r²SCAN+rVV10, in VASP (60 atoms): 463 s on 16 vCPUs (AMD EPYC).", "single points on a molecule, up to PBE0, in VASP (60 atoms): 284 s on 16 vCPUs (AMD EPYC)."]}